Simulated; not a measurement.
{"title": "On α-AlF₃(01-12) at its fivefold site, one Al atom takes 1 tfac in exchange for the surface's halide", "sort": "ligand exchange", "process": "A model of a step in thermal atomic layer etching. Materials and reagents are varied systematically, so this pair needn't be a known or workable etch.", "surface": "α-AlF₃(01-12) at its fivefold site. The reacting atom is one of the top Al atoms, chosen for its low coordination. It starts with 5 F as neighbours, of which no F is terminal.", "notation": "Each energy is that of its equation's right side less the left, so it's negative where energy is released. What isn't in square brackets is a gas. tfac is trifluoroacetylacetonate.", "series": [{"series": "On fluorides and fluorinated surfaces, a metal atom takes 1 tfac in exchange for the surface's halide", "what_changes": "the surface", "here": "α-AlF₃(01-12) at its fivefold site"}, {"series": "On surfaces of AlF₃, a metal atom takes 1 tfac in exchange for the surface's halide", "what_changes": "the face or the site", "here": "α-AlF₃(01-12) at its fivefold site"}, {"series": "On α-AlF₃(01-12) at its fivefold site, one Al atom takes 1 of an anionic ligand in exchange for the surface's halide", "what_changes": "the ligand", "here": "tfac"}, {"series": "On α-AlF₃(01-12) at its fivefold site, one Al atom takes one tfac after another", "what_changes": "their number", "here": 1}], "method": {"slab": "The slab was cut from the crystal, at r²SCAN+rVV10's lattice, as a stoichiometric and nonpolar one whose ending the learned potential PET-MAD chose. Both its sides were relaxed in r²SCAN+rVV10 before its lowest atoms were held. For this record DFT relaxed all but the 56 held atoms of the slab's 192 (Al₄₈F₁₄₄), in a periodic cell of 13.87 by 13.87 Å at 88° (1.92 nm²) that is 30 Å high.", "dft": "Plane-wave PAW DFT in our DFT code, with a cutoff of 570 eV (around which the plane waves fade out), the Γ point alone, Gaussian smearing of 0.02 eV and a dipole correction. Each gas is one molecule in a box, at the same cutoff. Structures were converged on r²SCAN+rVV10's own forces, to 0.03 eV/Å unless a doubt says otherwise, by our optimiser, in which a learned potential only chooses the next point. Each energy is then a single point with a search for lower electronic states, magnetic ones included. The values in HSE06-D3(BJ), rev-vdW-DF2, RPBE and ωB97M-V are such single points on r²SCAN+rVV10's structures, and not those methods' own minima or saddles. RPBE has no dispersion term, so can put a state that dispersion binds, as it does a large adsorbed molecule, far too high.", "search": "Each changed surface was searched with the potential PET-MAD-S 1.6, learned from r²SCAN without spin, with D3(BJ) added, in 144 to 576 relaxations from random starts, short hot dynamics, ligands placed anew and hops of anions. Only forms in which every ligand is whole and bonded to the reacting atom, and no other metal atom has moved by over 1.6 Å, were counted. Those counts include a deeper search, from new starts and with more moves of anions, for the surface without its Al atom and 3 F. The vacancy was also searched without the limit on moves. More starts were then made from these states' forms and their relatives' (with other ligands, or more or fewer, on this slab or a like one), and most were first relaxed and ranked with a second learned potential. Such a start led DFT to the given form of [the surface without its Al atom and 3 F, with its other metal atoms free to change sites]. This record's counts and times leave out that ranking, and the starts that weren't kept. Molecules' shapes and spins were searched with the learned potential OrbMol-v2. DFT relaxed the lowest one or few of each, and its own lowest is given. A lower form may exist.", "crystal": "The bulk crystal is AlF₃ in the space group R-3c, relaxed in r²SCAN+rVV10, with a 5×5×5 mesh of k-points."}, "known_errors": ["This sort missed our check against the temperatures at which chlorosilanes and TiCl₄ begin to etch fluoride powders, which tests only an order. Over 17 cases, the energy of an atom's whole removal from one flat face in r²SCAN+rVV10 put 28 of 38 like pairs (74%) in the measured order, where the mark was 75% and chance gives 50%. Those cases rest on seven slabs, and no other ligand or sort of surface was tested.", "A search with twice the effort and another seed led DFT to a form of one of the changed surfaces over 0.1 eV lower in 11 of 46 repeated cases (by up to 1.33 eV). Those repeats were made without any deeper search. On halides, slabs with 1.5 to 2.1 times the atoms changed 12 cases' energies by 0.076 eV on average (2.1% of their mean size), and by at most 0.22. VASP, on the same structures and where it found the same total moments, changed 26 cases' energies by 0.035 eV on average (1.3% of their mean size), and by at most 0.18. A finer k-mesh changed 24 cases' energies by 0.007 eV on average (0.2% of their mean size), and by at most 0.08.", "With two or more ligands on the atom, one search alone can miss a far lower form. ", "Molecules and crystals passed our check of the changes between like cases, against measured or tabulated enthalpies, which include the vibrations that these energies lack. r²SCAN+rVV10's mean errors, with their shares of the enthalpies' mean size, were 0.17 eV (5%) for 19 sublimations of halides, 0.10 eV (9%) for 13 gaseous dimers and adducts, 0.31 eV (33%) for 9 gas reactions that each exchange two to four F for Cl (half of it from InF₃ alone) and 0.33 eV (35%) for 4 reactions that form gaseous acetylacetonates. In the first two groups its values mostly lie above the enthalpies. On r²SCAN+rVV10's structures the four shares were 4, 8, 50 and 52% in HSE06-D3(BJ); 11, 10, 39 and 46% in rev-vdW-DF2; 43, 42, 41 and 53% in RPBE; 4, 5, 35 and 24% in ωB97M-V.", "Energies are electronic ones, extrapolated to no smearing, with no zero-point, thermal or entropy terms and no spin–orbit coupling. They hold for this slab and coverage, and the slab's size wasn't varied for this case.", "These are differences between minima. No barrier was calculated, nor any decomposition of the ligands, and each gas is the one written molecule, though some would condense or form larger ones."], "values": [{"quantity": "energy to take up the last ligand from its acid", "definition": "[the starting surface] + Htfac → [the surface with 1 tfac on its Al atom and 1 F fewer] + HF", "eV": {"r²SCAN+rVV10": -1.47, "HSE06-D3(BJ)": -1.22, "rev-vdW-DF2": -1.11, "RPBE": 0.13, "ωB97M-V": -1.49}, "agreement": "The 4 methods with dispersion agree on the sign, and span 0.38 eV, or 26% of r²SCAN+rVV10's value. RPBE, without dispersion, has the opposite sign to r²SCAN+rVV10."}, {"quantity": "energy for the atom to leave with its ligands", "definition": "[the surface with 1 tfac on its Al atom and 1 F fewer] → [the surface without its Al atom and 3 F] + AlF₂(tfac)", "eV": {"r²SCAN+rVV10": 6.13, "HSE06-D3(BJ)": 5.41, "rev-vdW-DF2": 4.98, "RPBE": 2.37, "ωB97M-V": 5.89}, "agreement": "The 4 methods with dispersion agree on the sign, and span 1.15 eV, or 19% of r²SCAN+rVV10's value. RPBE, without dispersion, has the same sign as r²SCAN+rVV10."}, {"quantity": "energy for the atom to leave as its plain halide", "definition": "[the starting surface] → [the surface without its Al atom and 3 F] + AlF₃", "eV": {"r²SCAN+rVV10": 5.7, "HSE06-D3(BJ)": 5.23, "rev-vdW-DF2": 4.76, "RPBE": 3.24, "ωB97M-V": 5.46}, "agreement": "The 4 methods with dispersion agree on the sign, and span 0.94 eV, or 16% of r²SCAN+rVV10's value. RPBE, without dispersion, has the same sign as r²SCAN+rVV10."}, {"quantity": "energy of the whole removal from this site", "definition": "[the starting surface] + Htfac → [the surface without its Al atom and 3 F] + AlF₂(tfac) + HF", "eV": {"r²SCAN+rVV10": 4.66, "HSE06-D3(BJ)": 4.2, "rev-vdW-DF2": 3.87, "RPBE": 2.5, "ωB97M-V": 4.41}, "agreement": "The 4 methods with dispersion agree on the sign, and span 0.79 eV, or 17% of r²SCAN+rVV10's value. RPBE, without dispersion, has the same sign as r²SCAN+rVV10."}, {"quantity": "energy of the vacancy's healing", "definition": "[the surface without its Al atom and 3 F] → [the surface without its Al atom and 3 F, with its other metal atoms free to change sites]", "eV": {"r²SCAN+rVV10": -0.71, "HSE06-D3(BJ)": -0.54, "rev-vdW-DF2": -0.72, "RPBE": -0.78, "ωB97M-V": -0.74}, "agreement": "The 4 methods with dispersion agree on the sign, and span 0.20 eV, or 28% of r²SCAN+rVV10's value. RPBE, without dispersion, has the same sign as r²SCAN+rVV10."}, {"quantity": "energy of the whole removal from the bulk crystal", "definition": "[one Al atom's share of the bulk crystal] + Htfac → AlF₂(tfac) + HF", "eV": {"r²SCAN+rVV10": 2.39, "HSE06-D3(BJ)": 2.1, "rev-vdW-DF2": 1.95, "RPBE": 1.08, "ωB97M-V": 2.2}, "agreement": "The 4 methods with dispersion agree on the sign, and span 0.44 eV, or 18% of r²SCAN+rVV10's value. RPBE, without dispersion, has the same sign as r²SCAN+rVV10."}], "notes": ["The energies of leaving and removal are to the vacancy at the atom's own site. Adding the energy of healing gives them once its neighbours have moved."], "states": {"about": "All of these are r²SCAN+rVV10's, unless a key names another method. An atom's number is its place in the cell, and a bonded neighbour is any atom within about 1.3 times the sum of the covalent radii. A slab's gap and edges are those of the whole thin slab at its k-points, surface states and underside included, so they aren't the material's own. Where a molecule has no bound empty level, its LUMO is a state of its box. The dipole is the whole cell's, and is positive where its positive end is on top. Numbers differ from state to state. Positions are those of the reacting atom, its ligands and their bonded neighbours, or of the atoms around a vacancy, with the vacuum along +z.", "each": [{"state": "the starting surface", "formula": "Al₄₈F₁₄₄", "bonded_neighbours_Å": {"Al16": "F102 1.73, F103 1.75, F101 1.76, F100 1.76, F104 1.76"}, "bonds_that_tie_it_to_the_surface_Å": {"Al16": [1.73, 1.75, 1.76, 1.76, 1.76]}, "bader_charges_e": {"Al16": 2.66}, "gap_eV": {"r²SCAN+rVV10": 6.76, "HSE06-D3(BJ)": 8.2}, "band_edges_from_the_vacuum_eV": {"r²SCAN+rVV10": {"highest_filled": -10.18, "lowest_empty": -3.42}, "HSE06-D3(BJ)": {"highest_filled": -11.37, "lowest_empty": -3.17}}, "dipole_e_Å": 0.0, "positions_Å": "Al16 10.92 3.88 14.53; F100 12.66 4.09 14.42; F101 10.80 5.52 15.13; F102 10.51 4.20 12.88; F103 9.29 3.56 15.10; F104 11.20 2.14 14.41"}, {"state": "the surface with 1 tfac on its Al atom and 1 F fewer", "formula": "Al₄₈C₅H₄O₂F₁₄₆", "other_starts_relaxed_by_dft_lie_higher_by_eV": [0.02, 0.28], "bonded_neighbours_Å": {"Al16": "F104 1.79, F103 1.79, F101 1.80, F102 1.82, F100 1.83, O201 1.82"}, "bonds_that_tie_it_to_the_surface_Å": {"Al16": [1.79, 1.79, 1.8, 1.82, 1.83]}, "ligands'_bonds_to_metal_atoms_Å": ["tfac: O192–Al45 1.79, F196–Al44 2.02, O201–Al16 1.82"], "rise_from_its_starting_place_Å": 0.18, "bader_charges_e": {"Al16": 2.66, "O192": -1.36, "O201": -1.34, "sum over the ligands": -0.83}, "gap_eV": {"r²SCAN+rVV10": 3.51, "HSE06-D3(BJ)": 4.38}, "band_edges_from_the_vacuum_eV": {"r²SCAN+rVV10": {"highest_filled": -7.79, "lowest_empty": -4.29}, "HSE06-D3(BJ)": {"highest_filled": -8.31, "lowest_empty": -3.94}}, "dipole_e_Å": 1.25, "positions_Å": "Al16 11.00 3.81 14.71; Al44 14.56 7.33 14.62; Al45 14.43 3.86 14.78; F100 12.74 4.13 14.26; F101 10.74 5.56 15.01; F102 10.58 4.12 12.96; F103 9.26 3.52 15.02; F104 11.24 2.07 14.34; O192 14.16 4.33 16.48; C193 13.66 5.15 17.32; C194 14.66 6.23 17.74; F195 14.22 7.13 18.58; F196 15.02 6.98 16.55; F197 15.81 5.74 18.15; C198 12.43 5.14 17.91; C199 11.38 4.27 17.51; C200 10.13 4.15 18.30; O201 11.48 3.58 16.45; H202 12.22 5.86 18.69; H203 10.17 4.72 19.23; H204 9.96 3.09 18.51; H205 9.28 4.48 17.69"}, {"state": "Htfac", "formula": "C₅H₅O₂F₃", "bonded_neighbours_Å": {"H1": "O11 1.02"}, "bader_charges_e": {"H1": 0.65, "O11": -1.19}}, {"state": "HF", "formula": "HF", "bonded_neighbours_Å": {"H1": "F2 0.92"}, "bader_charges_e": {"H1": 0.72, "F2": -0.72}}, {"state": "the surface without its Al atom and 3 F", "formula": "Al₄₇F₁₄₁", "other_starts_relaxed_by_dft_lie_higher_by_eV": [0.11, 0.18, 0.31], "bonded_neighbours_Å": {"F100": "Al14 1.70", "F101": "Al17 1.64", "Al35": "F176 1.64, F146 1.74, F91 1.78, F103 1.85, F141 1.87", "Al15": "F174 1.64, F98 1.77, F97 1.80, F99 1.82, F137 1.84", "Al17": "F101 1.64, F60 1.76, F114 1.81, F64 1.83, F102 1.83", "Al44": "F179 1.64, F171 1.72, F166 1.77, F167 1.85, F172 1.88", "F99": "Al43 1.78, Al15 1.82", "Al43": "F170 1.73, F168 1.75, F172 1.76, F169 1.77, F99 1.78"}, "gap_eV": {"r²SCAN+rVV10": 6.02, "HSE06-D3(BJ)": 7.42}, "dipole_e_Å": 0.46, "positions_Å": "Al15 11.12 7.30 14.75; Al17 10.87 0.34 14.80; Al35 7.53 3.87 14.70; Al43 14.56 7.33 14.50; Al44 14.53 3.80 14.86; F99 12.89 7.02 15.03; F100 10.51 4.28 12.85; F101 11.01 1.89 15.33"}, {"state": "AlF₂(tfac)", "formula": "AlC₅H₄O₂F₅", "bonded_neighbours_Å": {"Al1": "F2 1.64, F3 1.64, O13 1.80, O4 1.81"}, "bader_charges_e": {"Al1": 2.61, "F2": -0.88, "F3": -0.88, "O4": -1.32, "O13": -1.34}, "homo_lumo_gap_eV": {"r²SCAN+rVV10": 3.72, "HSE06-D3(BJ)": 4.58}, "positions_Å": "Al1 7.46 9.33 7.86; F2 7.55 10.93 8.22; F3 6.25 8.81 6.88; O4 7.50 8.35 9.37; C5 8.45 7.57 9.70; C6 8.21 6.86 11.04; F7 9.23 6.05 11.37; F8 7.10 6.13 10.97; F9 8.07 7.76 12.01; C10 9.61 7.32 8.98; C11 9.86 7.95 7.75; C12 11.11 7.67 6.99; O13 9.05 8.78 7.21; H14 10.33 6.62 9.38; H15 11.64 8.60 6.83; H16 10.84 7.29 6.00; H17 11.75 6.95 7.49"}, {"state": "AlF₃", "formula": "AlF₃", "bonded_neighbours_Å": {"Al1": "F4 1.63, F3 1.63, F2 1.63"}, "bader_charges_e": {"Al1": 2.6, "F4": -0.87}}, {"state": "the surface without its Al atom and 3 F, with its other metal atoms free to change sites", "formula": "Al₄₇F₁₄₁", "other_starts_relaxed_by_dft_lie_higher_by_eV": [0.34, 0.46, 0.76, 0.89], "bonded_neighbours_Å": {"Al44": "F101 1.77, F100 1.78, F99 1.81, F91 1.90, F102 1.93, F142 1.97", "F102": "Al17 1.89, Al44 1.93", "F99": "Al44 1.81, Al15 1.90", "F100": "Al44 1.78, Al14 1.80", "F101": "Al44 1.77, Al35 1.84", "Al35": "F177 1.63, F175 1.81, F104 1.82, F178 1.83, F101 1.84", "Al16": "F136 1.76, F149 1.78, F105 1.80, F178 1.82, F104 1.82, F103 1.83", "Al33": "F171 1.63, F148 1.77, F147 1.80, F172 1.81, F166 1.89"}, "gap_eV": {"r²SCAN+rVV10": 6.68, "HSE06-D3(BJ)": 8.1}, "dipole_e_Å": 0.27}]}, "run_times": ["r²SCAN+rVV10 relaxation in our DFT code, with the learned potential PET-MAD choosing the steps, 13 runs (188 to 205 atoms): 57 to 313 s each on 16 vCPUs (AMD EPYC, AMD EPYC 9755, Intel Xeon 6975P-C).", "r²SCAN+rVV10 single point in our DFT code, with a search for lower electronic states, 13 runs (188 to 205 atoms): 75 to 285 s each on 16 vCPUs (AMD EPYC, AMD EPYC 9755, Intel Xeon, Intel Xeon 6975P-C).", "search for low forms with the learned potential PET-MAD and D3(BJ), 3 runs (188 to 205 atoms): 3,344 to 7,490 s each on 16 vCPUs (AMD EPYC).", "search for low forms with the learned potential PET-MAD and D3(BJ), 3 runs (188 to 192 atoms): 2,976 to 3,801 s each on 32 vCPUs (AMD EPYC).", "rev-vdW-DF2 single point in our DFT code, with a search for lower electronic states, 4 runs (188 to 205 atoms): 57 to 208 s each on 16 vCPUs (AMD EPYC, AMD EPYC 9755, Intel Xeon).", "RPBE single point in our DFT code, with a search for lower electronic states, 4 runs (188 to 205 atoms): 40 to 109 s each on 16 vCPUs (AMD EPYC, AMD EPYC 9755).", "HSE06-D3(BJ) single point in our DFT code, with a search for lower electronic states, 2 runs (188 to 192 atoms): 16 to 24 s each on one H200.", "ωB97M-V single point in our DFT code, with a search for lower electronic states, 2 runs (188 to 192 atoms): 45 to 52 s each on one H200.", "HSE06-D3(BJ) single point in our DFT code, with a search for lower electronic states, 2 runs (188 to 205 atoms): 27 to 29 s each on one H100.", "ωB97M-V single point in our DFT code, with a search for lower electronic states, 2 runs (188 to 205 atoms): 46 to 56 s each on one H100.", "search for a molecule's low forms with the learned potential OrbMol-v2, 4 runs (2 to 17 atoms): 16 to 101 s each on 8 vCPUs (AMD EPYC).", "r²SCAN+rVV10 relaxation of a molecule in our DFT code, with the learned potential OrbMol-v2 choosing the steps, 4 runs (2 to 17 atoms): 12 to 47 s each on 16 vCPUs (AMD EPYC).", "r²SCAN+rVV10 single point of a molecule in our DFT code, with a search for lower electronic states, 2 runs (15 to 17 atoms): 43 to 94 s each on 16 vCPUs (AMD EPYC, Intel Xeon).", "rev-vdW-DF2 single point of a molecule in our DFT code, with a search for lower electronic states, 2 runs (15 to 17 atoms): 20 to 31 s each on 16 vCPUs (AMD EPYC).", "RPBE single point of a molecule in our DFT code, with a search for lower electronic states, 2 runs (15 to 17 atoms): 10 to 61 s each on 16 vCPUs (AMD EPYC, Intel Xeon).", "HSE06-D3(BJ) single point of a molecule in our DFT code, with a search for lower electronic states (15 atoms): 19 s on one H200.", "ωB97M-V single point of a molecule in our DFT code, with a search for lower electronic states (15 atoms): 22 s on one H200.", "r²SCAN+rVV10 single point of a molecule in our DFT code, with a search for lower electronic states, 2 runs (2 to 4 atoms): 29 to 32 s each on 8 vCPUs (AMD EPYC).", "rev-vdW-DF2 single point of a molecule in our DFT code, with a search for lower electronic states, 2 runs (2 to 4 atoms): 18 s each on 8 vCPUs (AMD EPYC).", "RPBE single point of a molecule in our DFT code, with a search for lower electronic states, 2 runs (2 to 4 atoms): 9 to 10 s each on 8 vCPUs (AMD EPYC).", "HSE06-D3(BJ) single point of a molecule in our DFT code, with a search for lower electronic states, 2 runs (2 to 4 atoms): 19 to 20 s each on 8 vCPUs (AMD EPYC).", "ωB97M-V single point of a molecule in our DFT code, with a search for lower electronic states, 2 runs (2 to 4 atoms): 63 to 66 s each on 8 vCPUs (AMD EPYC).", "HSE06-D3(BJ) single point of a molecule in our DFT code, with a search for lower electronic states (17 atoms): 43 s on 16 vCPUs (AMD EPYC).", "ωB97M-V single point of a molecule in our DFT code, with a search for lower electronic states (17 atoms): 106 s on 16 vCPUs (AMD EPYC).", "r²SCAN+rVV10 single point of the bulk crystal in our DFT code, with a search for lower electronic states (8 atoms): 4 s on 16 vCPUs (AMD EPYC).", "rev-vdW-DF2 single point of the bulk crystal in our DFT code, with a search for lower electronic states (8 atoms): 4 s on 16 vCPUs (AMD EPYC).", "RPBE single point of the bulk crystal in our DFT code, with a search for lower electronic states (8 atoms): 3 s on 16 vCPUs (AMD EPYC).", "HSE06-D3(BJ) single point of the bulk crystal in our DFT code, with a search for lower electronic states (8 atoms): 42 s on 16 vCPUs (AMD EPYC).", "ωB97M-V single point of the bulk crystal in our DFT code, with a search for lower electronic states (8 atoms): 23 s on one H200."]}